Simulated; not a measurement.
{"material": "amorphous Ge₃₀In₁₈Te₅₂", "nominal_atomic_percent": {"Ge": 30.0, "In": 18.0, "Te": 52.0}, "how_its_cells_were_made": "A learned potential (a NEP) cooled 6 melts of about 100 atoms (starting temperature 1200 K) at 0.7 to 2.1 K/ps, under 0.3 GPa, and another, PET-MAD, annealed them. VASP, in r²SCAN+rVV10 without spin, then relaxed each glass's atoms and volume at 0 K. The melts were cooled under a load, which was chosen to bring six trial glasses near their measured densities. So fast a quench leaves more disorder than a real glass has, and the composition may really crystallise or unmix.", "cell": "Number 6 of 6. One cell's values scatter about the glass's.", "atoms_in_the_cell": {"Ge": 30, "In": 18, "Te": 52}, "structure": {"method": "A learned potential's quench, last relaxed in r²SCAN+rVV10 by our DFT code.", "cubic_cell_side_angstrom": 14.713, "positions_angstrom": {"Ge": [[4.18, 2.53, 3.45], [11.6, 13.68, 0.03], [8.34, 12.32, 2.09], [14.34, 12.86, 6.56], [2.11, 13.54, 4.09], [5.33, 9.36, 8.19], [3.4, 12.07, 12.97], [7.73, 11.84, 4.84], [7.72, 14.43, 13.75], [12.52, 5.53, 9.37], [12.96, 4.45, 2.97], [6.12, 5.55, 7.23], [4.87, 9.2, 10.74], [6.93, 1.53, 6.45], [11.9, 10.16, 8.15], [10.01, 6.22, 1.28], [6.83, 10.23, 12.73], [3.5, 5.8, 6.87], [8.1, 9.55, 2.39], [0.65, 4.7, 3.72], [2.28, 14.22, 1.63], [9.02, 0.51, 11.69], [11.85, 10.66, 11.93], [0.62, 13.87, 14.57], [14.22, 11.19, 2.6], [5.14, 0.51, 10.23], [13.16, 8.32, 11.58], [12.09, 2.3, 12.29], [3.04, 7.46, 2.46], [12.56, 2.98, 9.77]], "In": [[3.06, 0.59, 6.85], [1.21, 9.6, 8.18], [13.57, 2.47, 6.27], [13.55, 7.12, 0.62], [1.66, 4.25, 8.9], [4.33, 11.04, 1.82], [7.82, 0.25, 2.46], [2.13, 6.04, 12.8], [2.79, 1.97, 13.16], [8.89, 7.05, 9.81], [8.55, 4.09, 14.21], [5.89, 4.84, 11.25], [8.53, 12.26, 8.96], [10.31, 4.3, 5.87], [12.65, 14.0, 8.69], [5.91, 6.92, 0.28], [11.64, 10.27, 2.84], [8.79, 3.7, 2.55]], "Te": [[4.62, 9.35, 14.31], [4.23, 2.48, 8.48], [3.36, 8.55, 6.56], [3.95, 5.55, 4.22], [11.55, 14.39, 11.46], [8.72, 11.92, 14.16], [7.84, 0.34, 9.31], [6.18, 11.78, 7.38], [12.71, 4.48, 0.37], [4.57, 13.5, 0.51], [9.53, 3.1, 11.54], [2.2, 12.63, 7.22], [5.55, 2.22, 12.39], [7.31, 7.95, 7.18], [2.3, 2.09, 1.26], [5.62, 12.33, 11.49], [7.44, 4.09, 5.33], [11.19, 8.78, 0.44], [10.91, 6.57, 7.55], [6.23, 2.45, 1.61], [10.98, 2.1, 7.82], [3.77, 6.51, 10.48], [7.52, 6.61, 12.75], [5.86, 9.99, 3.9], [0.33, 7.3, 3.04], [7.52, 4.28, 9.07], [11.67, 2.38, 3.99], [1.99, 10.67, 3.4], [13.91, 10.23, 6.2], [3.51, 5.44, 0.52], [10.89, 13.02, 2.65], [13.5, 0.88, 0.41], [11.22, 6.36, 3.74], [7.55, 6.74, 2.52], [14.63, 1.51, 8.87], [8.94, 0.35, 5.12], [14.48, 5.15, 6.21], [0.86, 3.67, 12.08], [0.5, 8.28, 13.37], [1.76, 14.18, 12.14], [2.37, 10.12, 10.72], [1.3, 1.59, 4.96], [14.61, 7.21, 9.57], [9.59, 9.56, 4.7], [9.42, 10.13, 10.57], [10.75, 12.48, 7.13], [11.63, 6.17, 11.81], [9.78, 1.07, 0.32], [14.11, 11.56, 14.68], [5.07, 0.2, 4.81], [13.61, 11.42, 9.95], [14.13, 13.56, 3.86]]}}, "density": {"method": "The volume that VASP's r²SCAN+rVV10 gave after the learned potential's quench.", "known_error": "It was about 4% under the measured density in 32 chalcogenide glasses and films.", "g_per_cm3": 5.67}, "thermal_conductivity": {"method": "Calculated by the harmonic theory of Allen and Feldman, in r²SCAN+rVV10 without spin, by our plane-wave PAW DFT code. That relaxed the cell's atoms again at its volume, to 0.003 eV/Å, and found its force constants by perturbation theory, at 300 eV and Γ. They were interpolated to 4×4×4 wavevectors. The long-ranged forces of the Born charges are left out in this cell, where the filled and empty levels at that k-point, which may be a defect's, lie within 0.5 eV, and the levels there are smeared by 0.05 eV. A mode's diffusivity sums its couplings to the others by the heat flux, and we gave that sum's delta function a Gaussian's standard deviation of 0.31 meV, which is four spacings of the lower half of the modes. The modes have Bose–Einstein statistics, and the structure is frozen at every temperature. Anharmonicity, the long free paths of sound waves, any electrons' heat and a film's interfaces are left out.", "known_error": "It usually reads low, and it failed its check on changes. For about 35 chalcogenide glasses and films at room temperature, it gave a median of about 0.75 of the measured value, and 0.6 to 1.15 for eight in ten. Most bulk selenides read about 0.7, as did Ge₂Sb₂Te₅, the best-measured film, while one laboratory's films and two Te-rich glasses mostly read high. It followed the changes among bulk Ge–Ga–Se glasses, but among like tellurides it did worse than assuming none. Other temperatures are unchecked, and many such glasses soften or crystallise below 600 K.", "at_300_k_w_per_m_k": 0.158, "along_x_y_and_z_at_300_k_w_per_m_k": [0.167, 0.157, 0.151], "by_temperature_w_per_m_k": {"100 K": 0.148, "150 K": 0.154, "200 K": 0.157, "250 K": 0.158, "300 K": 0.158, "400 K": 0.159, "500 K": 0.159, "600 K": 0.16}}, "notes_on_the_results": {"remarks": ["2 of the 6 melts showed Bragg peaks at first, and ended amorphous only when cooled again, faster."]}, "run_times": ["r²SCAN+rVV10 relaxation, perturbation theory and Allen–Feldman sums in our DFT code (100 atoms): 1,213 s on 16 vCPUs (AMD EPYC)."]}